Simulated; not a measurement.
{"formula": "NbVAu", "space_group": "P-1", "property": "electric field gradients and quadrupole couplings", "method": {"name": "r²SCAN", "program": "dft", "known_error": "These runs use the DFT code's usual PAW data, as the ground state did."}, "notes": ["The gradients are for atoms at rest. Vzz is the tensor's principal value of largest size. A coupling is the size of eQVzz/h, for the isotope's tabulated quadrupole moment Q (Stone, IAEA, INDC(NDS)-0833, 2021).", "Spin–orbit coupling is left out, which can move the gradients at and beside Au. In our tests it moved some heavy elements' by next to nothing, and Bi's in Bi₂Se₃ by over half.", "The gradients are those of the magnetic state, whose order, uneven filling of the orbitals or slight distortion can give a site a gradient or an asymmetry that the structure's symmetry forbids. Where it makes a site's atoms differ, the largest is given. An NQR line leaves out the hyperfine field of that order, which would split it."], "caution": "Some of these results are doubtful; see the notes after them.", "structure": {"cell": {"a": 2.732, "b": 5.546, "c": 6.861, "alpha": 98.37, "beta": 99.89, "gamma": 102.46}, "sites": [["Nb", "2i", 0.1806, 0.0903, 0.3344], ["V", "2i", 0.1524, 0.5845, 0.3468], ["Au", "2i", 0.4519, 0.7426, 0.0082]], "relaxed_in": "r²SCAN", "starting_structure": "a calculated one from the Alexandria database"}, "values": {"sites": {"Nb": {"Vzz_1e21_V_per_m2": 3.12, "asymmetry": 0.06, "isotope": "93Nb", "quadrupole_coupling_size_MHz": 24.1, "highest_NQR_line_MHz": 4.02}, "V": {"Vzz_1e21_V_per_m2": -1.73, "asymmetry": 0.42, "isotope": "51V", "quadrupole_coupling_size_MHz": 2.17, "highest_NQR_line_MHz": 0.457}, "Au": {"Vzz_1e21_V_per_m2": 13.6, "asymmetry": 0.86, "Vzz_axis": "at 67° to its shortest bond (to Au)", "isotope": "197Au", "quadrupole_coupling_size_MHz": 179, "highest_NQR_line_MHz": 100}}}, "ground_state": {"method": "r²SCAN", "program": "dft", "energy_above_hull_meV_per_atom": 87, "magnetic_order": "antiferromagnetic"}, "notes_on_the_results": {"notes": ["By Löwdin's projections in the DFT code, Au's d orbitals hold 9.59 electrons, and dxy + dx²−y² − (dxz + dyz)/2 − dz² is −0.03, with z along the axis of Vzz. These counts move charge from anions to cations, so they compare only between sites with like neighbours, and to about 0.03 electron. A positive imbalance makes Vzz more positive, but uneven p orbitals, which aren't counted, often outweigh it.", "The gradient at Au is less sure than the known error says. Those of linear gold(I) were 11 to 38% too small, and those of square-planar gold(III) up to 1.9 mm/s off, most of all where the measured one is near zero.", "At Nb and V, a coarser mesh of k-points may change the gradient by up to a quarter, or by 0.04 × 10²¹ V/m² where it is small.", "Where the asymmetry is near 1, Vzz's sign and axis say little.", "The remaining notes are on the crystal's structure and ground state.", "Only some starts reach its moments, and DFT often gives such a metal moments that the real one lacks, so this one's may not be real."]}, "run_times": {"this_property": ["r²SCAN single point with electric field gradients (12 atoms, 960 k-points, spin-polarised): 3.5 min on 16 vCPUs (Intel Xeon).", "r²SCAN single point with electric field gradients on a coarser k-mesh as a check (12 atoms, 480 k-points, spin-polarised): 3.6 min on 16 vCPUs (Intel Xeon).", "r²SCAN single point (12 atoms, 504 k-points, spin-polarised): 1.7 min on 16 vCPUs (AMD EPYC).", "Together these used 2.4 vCPU-hours."]}}